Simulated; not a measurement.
{"film": "amorphous Ga–Zn oxide (Ga:Zn = 1:5)", "defect": "one H in an oxygen vacancy", "series": "Single H atoms in oxygen vacancies in amorphous Ga–Zn oxide (Ga:Zn = 1:5), from site to site", "method": "Plane-wave PAW DFT in our DFT code, at the one k-point (¼, ¼, ¼) and at the film's own fixed lattice. r²SCAN found the structures, with the middle of a smooth cutoff at 330 eV in the searches and then at 540 eV. HSE06, DD-PBE0 and HISS are single points at those structures, at 510 eV. DD-PBE0 has 1/ε∞ = 0.288 of exact exchange, by the film's calculated ε∞, and HISS is a double range-separated hybrid. An even number of electrons was relaxed without spin, and then tested for a lower magnetic state in r²SCAN, but in the hybrids only at saddles with a narrow gap. \"HSE06, relaxed\" is no single point, but has each structure converged again in HSE06. At each charge DFT relaxed starting structures about the site, and for a full shell that stayed there a learned potential proposed more. The lowest form at the site was taken, which needn't be the lowest in the cell. Where hops were searched, it then settled, step by step, into any lower minimum that it reaches with its electrons kept, either over less than 0.2 eV or, if that minimum is no hop away, by a way no higher than its lowest hop. Values are for the settled form unless they say otherwise. Only forms with the H on metal were searched, and a hydroxyl beside trapped electrons may lie lower. Further electrons count as the defect's if a metal within 4.2 Å of the H has a good share of them, so their trap may be a new bond beside it. Some starts at −1 moved metals or an O by 1 to 3 Å to make room for one, and how fast such a form arises is unknown. The learned potential followed up only the first round of those starts, and only where that gave a new or lower form. A formation energy has the Fermi level at the conduction edge, counts O from ½O₂ and H from ½H₂ at rest, and has Kumagai and Oba's correction for a charge's images. A level (q/q′) is the Fermi level at which those charges tie. Levels are counted from the same method's conduction edge in the perfect cell, with its atoms at rest, so a negative one is in the gap and a positive one in the band. That edge is at Γ, from a 2×2×2 mesh. Electrons that spread over more than a quarter of the atoms are the band's, and give no value. Atoms' shares and charges, lengths and harmonic wavenumbers are r²SCAN's. A free energy adds the ideal gas and three modes for each atom that comes or goes, and no other change in the film's vibrations or edges. To see whether the glass itself had relaxed, each full shell's form was undone, with any missing O put back in the best of up to 25 holes. A form one hop away wasn't, and may include such a gain. It's the end of one of the lowest few hops, and others may end lower. In, Ga and Zn count as bonded to O within 2.65, 2.35 and 2.5 Å, and to H within 2.45, 2.2 and 2.25. A bond to O is broken or made if it passes that by 0.15 Å on both sides. Coordinates are in Å from the O, the vacant site, the H or the middle of two H.", "film's_making": "The film is modelled by 7 cubic, periodic and stoichiometric cells of 150 atoms, with no surface and no hydrogen of their own. A learned potential cooled each from a melt, at 30 K/ps from 1,900 to 700 K, at no pressure. Most compositions were cooled more slowly, but those like this one then tend to crystallise. 1 more of this film's cells was dropped for beginning to crystallise. r²SCAN relaxed the cells to zero pressure, though a cube keeps a shear stress of about 1 GPa, and aged them: it put a vacancy (neutral, and +2) or a proton at each O, or a hydride beside each metal atom, relaxed, undid that and relaxed again, and kept any form that was over 0.04 eV lower with no O–O or metal–metal bond. A wider search can still find lower ones. A sputtered or ALD film isn't made so, and its structure may differ.", "known_errors": "At 34 sites r²SCAN's search was repeated with twice the effort and another seed. Of their 60 forms, 49 kept their energy within 0.05 eV. Seven came out lower, by up to 0.4 eV (about 30% of r²SCAN's gap), and four higher, by up to 0.75. Forms in five compositions were relaxed again in cells eight times as large, in r²SCAN at the lower cutoff and with no new search. Some bare vacancies then gave their electrons to the band, and fell by 0.4 to 1.5 eV (30% of r²SCAN's gap or more), so the small cell can hold forms that a film wouldn't. They were all three neutral ones whose filled level lay within 0.3 eV of the conduction edge, three of 13 from there to 0.7, and seven of nine at +1 within 0.6, but none of 13 deeper forms. With electrons kept at the defect, 39 levels moved by 0.05 eV (root mean square; 4% of that gap), and 81 formation energies by 0.06, but 20 others, in which more than five atoms move over 0.5 Å, by 0.18 (15%). At the same structures, 16 r²SCAN levels differed in VASP by 0.04 eV, and 40 formation energies by 0.07 (root mean squares; 3 and 5% of the gap). From each method's conduction edge, 29 levels lay on average 0.57 eV higher in r²SCAN than in the RPA with G₀W₀'s edge, and 0.40 higher in HSE06 (19 and 14% of G₀W₀'s gap). DD-PBE0's and HISS's differed from the RPA's by 2 and 5% of it (root mean squares), though their gaps are 17% wider. Those tests were made before starts that rearrange the film were added at −1. With about twice the starts, that form's energy then stayed within 0.05 eV at 11 of 16 sites, fell at two, by up to 0.7 eV (about half of r²SCAN's gap), and rose at three, by up to 0.5. In cells eight times as large, 20 forms with two electrons trapped beside one H were relaxed again too. Five of the nine whose filled level lay over r²SCAN's conduction edge or within 0.3 eV of it gave them to the band, but none of 11 deeper ones. With their electrons kept, their levels moved by 0.05 eV (root mean square; 3% of r²SCAN's gap). ", "lab_check": "We found no measured thermodynamic level or formation energy of this defect in an amorphous film, so those and their trends with composition are unchecked. In crystalline ZnO, r²SCAN makes H on an O site a shallow donor, as is observed. Five of hydrogen's harmonic wavenumbers in crystalline ZnO and In₂O₃ were 5.3% from measured ones in r²SCAN (root mean square, with the stretches' anharmonicity taken out), which just misses our bar of 5%. This defect's two were 8% low and 5% high. HSE06's gap of amorphous InGaZnO₄ is 21% under measured ones, and DD-PBE0's and HISS's are 8 to 9% over.", "cell": {"atoms": "Ga12 Zn60 O78", "side_Å": 12.34, "film's_density_g/cm³": 5.27}, "site": "cell 5, site 81 (GaZn2), an O that was chosen at random, apart from its cell's others", "that_O_in_the_perfect_film": {"its_metals_(and_how_many_O_each_has)": "Ga at 1.79 Å (4 O), Zn at 1.92 Å (4 O), Zn at 1.93 Å (4 O)", "Bader_charge_e": -1.31, "electron's_potential_energy_over_the_mean_at_O_eV": 0.25, "atoms_within_3.5_Å_xyz": "O 0.00 0.00 0.00; Ga 0.58 1.48 0.82; Zn -0.90 -0.36 -1.65; Zn 1.09 -1.56 0.38; O -2.45 -1.21 -0.77; O 2.05 -0.80 1.92; O -0.32 2.92 0.09; O -0.34 -3.00 0.42; O 2.43 1.78 0.60; Zn -2.90 0.19 1.13; O -0.06 -1.92 -2.48; O 0.36 1.64 2.66; Ga -2.03 -2.35 0.62; O -0.82 1.20 -2.91; O -2.28 -1.33 2.10; O 2.35 -2.34 -0.82"}, "cell's_gap_eV": {"r²SCAN": 1.3, "HSE06": 2.52, "DD-PBE0": 3.59, "HISS": 3.4, "HSE06, relaxed": 2.54}, "calculated_static_permittivity_in_the_correction": 11.1, "charges": [{"charge": "+1", "starting_structures": "24", "hydrogen_is": "H on metal", "hydrogen": [{"nearest_O_Å": 2.811, "its_metals": "Ga at 1.67 Å (3 O), Zn at 1.93 Å (3 O), Zn at 2.12 Å (3 O)", "Bader_charge_e": -0.48}], "from_the_chosen_site_Å": 0.18, "film's_change": {"furthest_move": "Zn by 0.51 Å", "move_over_0.5_Å": "1 Zn", "bonds_broken": "1 Zn–O"}, "atoms_within_3.5_Å_xyz": "H 0.00 0.00 0.00; Ga 0.46 1.35 0.87; Zn -1.02 -0.45 -1.58; Zn 1.03 -1.78 0.49; O -0.47 2.77 0.16; O 1.84 -0.88 1.95; O -2.52 -1.15 -0.60; O 2.28 1.67 0.68; O 0.16 1.45 2.68; O -0.15 -1.96 -2.36; O -0.46 -3.04 0.49; O -1.00 1.09 -2.76; Ga -2.16 -2.42 0.73; O 2.25 -2.40 -0.79; Zn -3.16 0.10 1.30; Zn -1.12 2.77 -1.78", "H's_wavenumbers_cm⁻¹": [1498, 812, 612], "formation_energy_eV": {"r²SCAN": 3.45, "HSE06": 3.61, "DD-PBE0": 4.1, "HISS": 4.22, "HSE06, relaxed": 3.61}, "of_which_the_images'_correction_in_r²SCAN_eV": 0.14, "a_lower_form_one_hop_away": {"hop": "from H on metal to a hydroxyl", "barrier_in_r²SCAN_eV": 1.48, "formation_energy_eV": {"r²SCAN": 3.07, "HSE06": 3.15, "DD-PBE0": 3.66, "HISS": 3.88, "HSE06, relaxed": 3.15}}, "to_add_for_a_free_energy_eV": {"for its O, against 0.2 bar of O₂": {"100 °C": -0.39}, "for its H, against 0.05 bar of H₂": {"100 °C": 0.3, "250 °C": 0.41}, "note": "Those two gases can't be in equilibrium together. In H₂, water sets a far lower potential for O, which wasn't calculated."}}, {"charge": "0", "starting_structures": "5, of which 4 gave electrons to the conduction band", "hydrogen_is": "H on metal", "hydrogen": [{"nearest_O_Å": 2.554, "its_metals": "Zn at 1.74 Å (3 O), Zn at 1.80 Å (3 O), Ga at 2.15 Å (3 O)", "Bader_charge_e": -0.45}], "trapped_electrons": {"of_the_highest_filled_level": "Ga with 3 O has 20% (and gains 0.50 e), Zn with 3 O has 13% (and gains 0.21 e)", "closest_of_those_metals": "Ga–Zn at 2.86 Å, against 3.11 in the perfect film"}, "from_the_chosen_site_Å": 1.38, "film's_change": {"furthest_move": "Zn by 0.50 Å", "bonds_broken": "1 Zn–O"}, "trapped_electrons'_Kohn–Sham_level_eV": {"r²SCAN": -0.17, "HSE06": -0.85, "DD-PBE0": -1.82, "HISS": -1.45, "HSE06, relaxed": -0.72}, "formation_energy_eV": {"r²SCAN": 4.99, "HSE06": 4.96, "DD-PBE0": 5.05, "HISS": 5.42, "HSE06, relaxed": 4.96}}, {"charge": "−1", "starting_structures": "64, of which 35 gave electrons to the conduction band, 10 went to another place or bonding and 1 trapped their charge elsewhere in the film", "hydrogen_is": "H on metal", "hydrogen": [{"nearest_O_Å": 2.585, "its_metals": "Zn at 1.68 Å (3 O), Zn at 1.74 Å (3 O)", "Bader_charge_e": -0.46}], "trapped_electrons": {"of_the_highest_filled_level": "Ga with 3 O has 15% (and gains 0.73 e), Zn with 3 O has 11% (and gains 0.37 e), Zn with 3 O has 8% (and gains 0.25 e)", "closest_of_those_metals": "Ga–Zn at 2.54 Å, against 3.11 in the perfect film"}, "from_the_chosen_site_Å": 2.13, "film's_change": {"furthest_move": "O by 0.52 Å", "move_over_0.5_Å": "1 O"}, "atoms_within_3.5_Å_xyz": "H 0.00 0.00 0.00; Zn -0.82 -0.45 1.39; Zn 0.99 -1.10 -0.91; O -0.55 -2.46 -0.55; Zn 0.93 2.00 -1.36; O 1.63 1.99 0.54; O -0.86 2.43 -0.66; O -2.58 -0.50 0.57; O 1.14 0.39 -2.43; Ga 2.49 0.37 1.08; Zn -2.46 1.23 -0.54; Zn -0.21 2.54 1.18; O -0.56 1.08 2.53; Zn -2.25 -1.73 -0.95; O -2.28 -0.05 -2.17; O -0.34 -2.01 2.47; Zn -0.60 -0.11 -3.25; Ga -0.16 -3.18 1.09", "H's_wavenumbers_cm⁻¹": [1449, 1064, 677], "trapped_electrons'_Kohn–Sham_level_eV": {"r²SCAN": -0.37, "HSE06": -1.16, "DD-PBE0": -2.13, "HISS": -1.75, "HSE06, relaxed": -1.14}, "formation_energy_eV": {"r²SCAN": 4.95, "HSE06": 4.6, "DD-PBE0": 4.24, "HISS": 4.78, "HSE06, relaxed": 4.58}, "of_which_the_images'_correction_in_r²SCAN_eV": 0.12, "to_add_for_a_free_energy_eV": {"for its O, against 0.2 bar of O₂": {"100 °C": -0.39}, "for its H, against 0.05 bar of H₂": {"100 °C": 0.31}, "note": "Those two gases can't be in equilibrium together. In H₂, water sets a far lower potential for O, which wasn't calculated."}}], "level_(+1/−1)_from_the_conduction_edge_eV": {"r²SCAN": 0.75, "HSE06": 0.5, "DD-PBE0": 0.07, "HISS": 0.28, "HSE06, relaxed": 0.48}, "that_level_with_the_lower_forms_one_hop_away_eV": {"r²SCAN": 0.94, "HSE06": 0.73, "DD-PBE0": 0.29, "HISS": 0.45, "HSE06, relaxed": 0.71}, "stable_charge_at_the_conduction_edge,_before_any_hop": {"r²SCAN": "+1", "HSE06": "+1", "DD-PBE0": "+1", "HISS": "+1", "HSE06, relaxed": "+1"}, "those_methods_agree_on_it": true, "formation_energy_of_this_site's_vacancy_with_no_H,_before_any_settling_elsewhere,_by_charge_eV": {"+2": {"r²SCAN": 3.97, "HSE06": 4.42, "DD-PBE0": 5.39, "HISS": 5.49, "HSE06, relaxed": 4.43}, "0": {"r²SCAN": 3.6, "HSE06": 3.44, "DD-PBE0": 3.52, "HISS": 3.89, "HSE06, relaxed": 3.43}}, "energy_of_filling_it_from_H₂,_for_each_H,_with_electrons_at_the_conduction_edge_eV": {"from charge 0 to +1": {"r²SCAN": -0.14, "HSE06": 0.17, "DD-PBE0": 0.57, "HISS": 0.33, "HSE06, relaxed": 0.18}, "from charge +2 to +1": {"r²SCAN": -0.52, "HSE06": -0.81, "DD-PBE0": -1.3, "HISS": -1.28, "HSE06, relaxed": -0.81}}, "notes": ["At charge 0, in r²SCAN, the highest filled level lies over the conduction edge or within 0.6 eV of it, so in a larger cell the band may take its electrons.", "At charge −1, a start in which the vacancy or its H went to another place or bonding lay 0.2 eV lower in the search."], "note_on_the_runs": "A run of rough relaxations has up to four, with the time of all and the steps of the longest.", "run_times": ["rough r²SCAN relaxations of a search, in our DFT code, 40 runs (150 atoms): 62 to 1,235 s each on 4 vCPUs (AMD EPYC, Intel Xeon).", "relaxations with a learned potential, and not DFT, 2 runs (150 atoms): 5 to 8 s each on one shared H100.", "r²SCAN relaxation and single point, in our DFT code, 4 runs (150 atoms): 133 to 498 s each on 8 vCPUs (AMD EPYC, Intel Xeon).", "single points in HSE06, DD-PBE0, HISS, with the search for lower states, in our DFT code, 3 runs (150 atoms): 48 to 183 s each on one H100.", "HSE06 relaxation and single point, in our DFT code, 3 runs (150 atoms): 23 to 69 s each on one H100.", "r²SCAN force constants by finite differences, in our DFT code, 3 runs (150 atoms): 264 to 341 s each on 8 vCPUs (AMD EPYC, Intel Xeon).", "the molecule O₂ in each method, in our DFT code (2 atoms): 270 s on 8 vCPUs (AMD EPYC).", "the molecule H₂ in each method, in our DFT code (2 atoms): 46 s on one H200.", "single points in HSE06, DD-PBE0, HISS, with the search for lower states, in our DFT code (150 atoms): 496 s on 16 vCPUs (AMD EPYC).", "HSE06 relaxation and single point, in our DFT code (150 atoms): 290 s on 16 vCPUs (AMD EPYC).", "single points in r²SCAN, HSE06, DD-PBE0, HISS, with the search for lower states, in our DFT code (150 atoms): 4,962 s on 16 vCPUs (Intel Xeon).", "single points in HSE06, with the search for lower states, in our DFT code (150 atoms): 33 s on one H100."]}